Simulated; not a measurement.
{"material": "A free film of rhombohedral (R3) HfO2 with (111) faces, 5 layers of cations thick, at its crystal's own lattice, with 2 × (O replaced by 2 F) on each face of the cell", "series": ["A free film of rhombohedral (R3) HfO2 with (111) faces, 5 layers of cations thick, at its crystal's own lattice, with both faces ended alike. What changes is the ending.", "A free film of HfO2 with faces that come from the fluorite cube's {111}, 5 layers of cations thick, at its crystal's own lattice, with 2 × (O replaced by 2 F) on each face of the cell. What changes is the phase and its face."], "method": "Plane-wave PAW DFT in VASP 6.6.1, with static nuclei and a 600 eV cutoff, on a neutral periodic film of Hf20O36F8 with 14 Å of vacuum and a dipole correction. It was cut from the crystal's r²SCAN+rVV10 structure (indexed on a cell of 5.103, 5.103 and 5.103 Å at 88.7°, 88.7° and 88.7°), with a face of 7.132 × 7.132 Å at 60.0°. Energies are on a 1×2 k-mesh that is shifted off Γ. Levels are on a 2×2 one with Γ, which can miss a band's edge, and so are HSE06's energies, as differences from r²SCAN+rVV10's. One-shot HSE06 is HSE06's energy and levels on r²SCAN+rVV10's orbitals, without self-consistency. There is no vibrational energy, substrate or electrode. The learned potential PET-MAD, with an electrostatic term of ours, relaxed 1038 arrangements of a face on 1 cut of the crystal, with the inside held, and then 88 whole films. With its steps, r²SCAN+rVV10 relaxed 5 structures, and this is the lowest. The others ended +0.21, +0.32, +0.36 and +1.22 eV from it. One that only DFT keeps may have little or no barrier against leaving its phase. No larger cell was searched, and no other phase unless the film fell into it. Every atom was free, with no symmetry. The other functionals' values are single points on that structure and on its crystal's. By our own marks, a film keeps its phase if at most a twentieth of its middle layers' bonds break, as few are new, and as vectors they lie within 0.25 Å of the crystal's on average. A bond that moves by over 1.2 Å counts as broken.", "known_errors": ["We have no measured energy for this sort of ending.", "The crystals' ionisation energies in HSE06, one-shot or self-consistent, against 9 from photoemission on oxides and GaN: 7% off on average (our mark is 10%), and 3 are too large in size; the changes between them are 71% off (mark 50%), and 24 of 27 go the right way. This missed our marks.", "A search with twice the effort, from another seed, found a lower form, by over 0.02 J/m², in 3 of 34 films with an ending or moved ions that keep their phase. The largest gain was 0.09 J/m², or 8% of their mean surface energy.", "The records give the forms so found, but a film with no such start may have missed as much.", "In PBEsol, Quantum ESPRESSO's energies for each area differ from VASP's by 1.1% on average, in 82 of our bare films.", "On average over the 348 of our bare HfO2 films that had both, one-shot HSE06 differs from self-consistent HSE06 by 0.3% in the energy for each area, +0.05 eV (+0.6%) in the ionisation energy and +0.13 eV (+2.5%) in the gap.", "Another code, our DFT code, with its own PAW files, puts the polar, antipolar and tetragonal crystals' r²SCAN+rVV10 energies over the monoclinic's within 2.1 meV per cation of VASP's, and within 3.5%."], "doubts": ["Some of these results are doubtful; see the notes after them."], "thickness_at_the_crystal's_density_nm": 1.51, "r²SCAN+rVV10_phase": "Of the 53 bonds that its middle has as cut, it has broken 6, and it has made 6 new. As vectors they lie 0.61 Å from the crystal's. The coordination there is 6.2. So it has left its phase, as it was cut. Of the compound's crystals that we calculated, each turned and strained to fit, the nearest to its middle is monoclinic (P2₁/c), with the atoms a root-mean-square 0.25 Å off, and the next is tetragonal (P4₂/nmc), at 0.29 Å. That is no close fit.", "energies": {"about": "The film's energy over that of its crystal and the gases, for the area of its two faces, so it's their mean. The cell takes up 8 HF and gives off 4 H2O, as free molecules at 0 K.", "excess_energy_J_per_m2": {"r²SCAN+rVV10": -0.399, "r²SCAN": -0.647, "PBEsol": -0.511, "LDA": -0.422, "one-shot HSE06": -0.673}, "the_compound's_usual_phase": "monoclinic (P2₁/c)", "the_film's_energy_over_that_phase's_crystal_and_the_gases_meV_per_cation": {"r²SCAN+rVV10": 79.3, "r²SCAN": 25.7, "PBEsol": 51.9, "LDA": 67.0, "one-shot HSE06": 25.9}, "its_own_crystal's_part_of_that_meV_per_cation": {"r²SCAN+rVV10": 189.1, "r²SCAN": 203.7, "PBEsol": 192.5, "LDA": 182.9, "one-shot HSE06": 211.0}, "coverage": "4.54 × (O replaced by 2 F) per nm²", "energy_of_the_change_from_the_bare_film_eV": {"for": "each (O replaced by 2 F)", "r²SCAN+rVV10": -2.277, "r²SCAN": -2.283, "PBEsol": -2.016, "LDA": -2.173, "one-shot HSE06": -2.126, "methods_agree_on_the_sign": "yes"}}, "r²SCAN+rVV10_stress": {"about": "The film's stress beyond its crystal's, as the mean of its two faces. It's positive where a face would shrink, and x is along the cell's first axis.", "excess_stress_N_per_m": {"xx": -3.82, "yy": 3.14, "xy": 3.28}}, "r²SCAN+rVV10_polarisation": {"the_crystal's_bound_charge_by_formal_charges": "1.14 e on each face of the cell (41 μC/cm²), positive on the top"}, "levels_eV": {"the_top's_vacuum_over_the_bottom's": {"r²SCAN+rVV10": 0.0, "r²SCAN": 0.0, "PBEsol": 0.0, "LDA": 0.0}, "about_the_edges": "Against the vacuum beside each face. The film's own edges are its last filled and first empty levels, wherever in the film they lie.", "the_film's_own_edges": {"r²SCAN+rVV10": {"top": {"ionisation_energy": 9.46, "electron_affinity": 4.03}, "bottom": {"ionisation_energy": 9.46, "electron_affinity": 4.03}, "gap": 5.43}, "one-shot HSE06": {"top": {"ionisation_energy": 10.21, "electron_affinity": 3.51}, "bottom": {"ionisation_energy": 10.21, "electron_affinity": 3.51}, "gap": 6.7}}}, "r²SCAN+rVV10_structure": {"about": "Coordinations are Hoppe's effective ones, with their weighted bond lengths. An anion's charge is Bader's, with its hydrogens'. A face's anions are those down to 1.2 Å under its outer layer of cations.", "space_group_within_0.05_A": "P-1", "its_cut_leaves_two_like_faces": false, "the_crystal": {"coordination": 6.8, "bond_A": 2.134, "bader_charge_e": 2.67, "anions": ["4 O on 3 cations at 2.08 Å, -1.32 e", "4 O on 4 cations at 2.19 Å, -1.35 e"]}, "layers_of_cations_from_the_top": {"coordination": [5.7, 6.0, 6.2, 6.0, 5.7], "bond_A": [2.063, 2.102, 2.104, 2.102, 2.063], "bader_charge_e": [2.68, 2.66, 2.66, 2.66, 2.68]}, "spacings_between_them_A": [3.126, 3.122, 3.123, 3.126], "their_changes_from_the_crystal's_percent": [3.7, 3.6, 3.6, 3.7], "each_face's_anions_and_any_foreign_ones_inside": {"top": ["2 F on 1 cation at 1.89 Å, -0.67 e", "2 F on 2 cations at 2.13 Å, -0.75 e", "4 O on 3 cations at 2.09 Å, -1.30 e", "2 O on 4 cations at 2.23 Å, -1.35 e"], "bottom": ["2 F on 1 cation at 1.89 Å, -0.67 e", "2 F on 2 cations at 2.13 Å, -0.75 e", "4 O on 3 cations at 2.09 Å, -1.30 e", "2 O on 4 cations at 2.23 Å, -1.35 e"]}, "cell_A": [[7.132, 0.0, 0.0], [3.566, 6.176, 0.0], [0.0, 0.0, 31.1]], "fractional_positions": {"F": "0.2762 0.3393 0.7744; 0.8100 0.7749 0.7591; 0.3688 0.9768 0.7351; 0.9473 0.3875 0.7286; 0.0649 0.1044 0.2714; 0.6437 0.5148 0.2649; 0.2023 0.7169 0.2410; 0.7360 0.1523 0.2256", "O": "0.4317 0.5209 0.7208; 0.9606 0.0043 0.7089; 0.5719 0.1460 0.6915; 0.0969 0.6099 0.6776; 0.6336 0.6740 0.6759; 0.1989 0.1407 0.6648; 0.7306 0.3228 0.6347; 0.2985 0.7707 0.6278; 0.7911 0.8664 0.6245; 0.3310 0.3410 0.6064; 0.9440 0.4782 0.5934; 0.4747 0.9507 0.5756; 0.9885 0.0252 0.5754; 0.5597 0.4842 0.5631; 0.0847 0.6689 0.5369; 0.6620 0.1194 0.5252; 0.1617 0.2042 0.5249; 0.6989 0.6789 0.5071; 0.3131 0.8128 0.4929; 0.8503 0.2875 0.4752; 0.3500 0.3723 0.4748; 0.9274 0.8228 0.4631; 0.4524 0.0075 0.4369; 0.0236 0.4664 0.4246; 0.5373 0.5411 0.4245; 0.0681 0.0135 0.4066; 0.6810 0.1507 0.3937; 0.2210 0.6253 0.3755; 0.7136 0.7210 0.3723; 0.2816 0.1689 0.3654; 0.8133 0.3509 0.3353; 0.3786 0.8177 0.3241; 0.9153 0.8818 0.3224; 0.4404 0.3457 0.3085; 0.0517 0.4874 0.2911; 0.5806 0.9707 0.2792", "Hf": "0.2686 0.3243 0.7138; 0.7936 0.8307 0.6993; 0.7305 0.3279 0.6975; 0.2739 0.8224 0.6931; 0.6310 0.6540 0.6083; 0.1010 0.6631 0.6013; 0.1686 0.1582 0.6010; 0.6424 0.1616 0.5910; 0.0013 0.9899 0.5085; 0.4684 0.0006 0.5014; 0.5436 0.4912 0.4986; 0.0108 0.5018 0.4915; 0.3696 0.3301 0.4090; 0.8433 0.3336 0.3990; 0.9111 0.8286 0.3988; 0.3811 0.8377 0.3917; 0.7384 0.6693 0.3070; 0.2818 0.1638 0.3025; 0.2187 0.6609 0.3008; 0.7438 0.1673 0.2862"}}, "notes_on_the_results": {"doubts": ["This film has left the phase that it was cut from, so its values are those of what it became, and its energy for each area isn't that phase's surface energy. ", "The bare film leaves this phase, so the energy of the change from it includes that, and is only rough. "]}, "run_times": ["a crystal's r²SCAN+rVV10 relaxation in VASP, with steps from PET-MAD, 6 runs (12 atoms): 264 to 519 s each on 8 vCPUs (AMD EPYC).", "a search of the faces with the learned potential PET-MAD, 5 runs (60 to 64 atoms): 527 to 760 s each on 16 vCPUs (AMD EPYC, Intel Xeon).", "a film's r²SCAN+rVV10 relaxation in VASP, with steps from PET-MAD, 18 runs (60 to 64 atoms): 704 to 2,590 s each on 16 vCPUs (AMD EPYC, Intel Xeon).", "relaxations with the learned potential PET-MAD (64 atoms): 80 s on 8 vCPUs (Intel Xeon).", "a film's single points in VASP, in r²SCAN+rVV10, r²SCAN, PBEsol and the LDA, with Bader's charges by critic2, 2 runs (60 to 64 atoms): 1,233 to 1,459 s each on 16 vCPUs (AMD EPYC).", "a film's one-shot HSE06 single point in VASP, after one in r²SCAN+rVV10, 2 runs (60 to 64 atoms): 1,154 to 1,616 s each on 16 vCPUs (AMD EPYC).", "a crystal's single points in VASP, in r²SCAN+rVV10, r²SCAN, PBEsol and the LDA, with Bader's charges by critic2, 2 runs (12 atoms): 163 to 290 s each on 8 vCPUs (AMD EPYC).", "a crystal's one-shot HSE06 single point in VASP, after one in r²SCAN+rVV10, 3 runs (12 atoms): 122 to 170 s each on 8 vCPUs (AMD EPYC).", "a crystal's r²SCAN+rVV10 relaxation in VASP, with steps from PET-MAD, 3 runs (12 to 24 atoms): 415 to 482 s each on 16 vCPUs (AMD EPYC).", "a crystal's single points in VASP, in r²SCAN+rVV10, r²SCAN, PBEsol and the LDA, with Bader's charges by critic2 (12 atoms): 176 s on 16 vCPUs (AMD EPYC).", "a molecule's r²SCAN+rVV10 relaxation in VASP, and its single points in the other functionals, 2 runs (2 to 3 atoms): 457 to 496 s each on 16 vCPUs (AMD EPYC)."]}